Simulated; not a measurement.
{"formula": "Ag3NpSe4", "space_group": "C2/m", "property": "electric field gradients and quadrupole couplings", "method": {"name": "r²SCAN", "program": "dft", "known_error": "In our tests on 74 crystals, none a known magnet or with a U, 83 quadrupole couplings lay typically 10% from the measured ones, but small ones can be far off, and in four salts with nearly degenerate d orbitals Fe's Mössbauer splittings were mostly 1.6 to 3 times too large."}, "notes": ["The gradients are for atoms at rest. Vzz is the tensor's principal value of largest size. A site's number counts its element's sites in the structure's order.", "Spin–orbit coupling is left out, which can move the gradients at and beside Np. In our tests it moved some heavy elements' by next to nothing, and Bi's in Bi₂Se₃ by over half.", "The remaining notes are on the crystal's structure and ground state.", "A partly filled 5f shell has several states in r²SCAN, and a calculation can end in one that is up to 0.1 eV per atom above the lowest, with another gap and another ranking of the magnetic orders.", "The ground state's moments on neptunium are the spins alone, without the orbital moments that spin–orbit coupling brings. The real moments on neptunium, and their order, may be quite different, or they may vanish.", "r²SCAN puts the filled 5f levels of neptunium too high and the empty ones too low, which can close a gap, and then makes its magnetic order unreliable.", "r²SCAN can give a metal moments that are too large, or that the real one lacks, and can choose the wrong order."], "caution": "Some of these results are doubtful; see the notes after them.", "values": {"sites": {"Ag1": {"Vzz_1e21_V_per_m2": -4.57, "asymmetry": 0.11, "Vzz_axis": "towards a neighbouring Se"}, "Ag2": {"Vzz_1e21_V_per_m2": -6.41, "asymmetry": 0.37, "Vzz_axis": "towards a neighbouring Se"}, "Np": {"Vzz_1e21_V_per_m2": null}, "Se1": {"Vzz_1e21_V_per_m2": 15.3, "asymmetry": 0.21}, "Se2": {"Vzz_1e21_V_per_m2": -10.9, "asymmetry": 0.18}}}, "structure": {"cell": {"a": 11.101, "b": 7.935, "c": 4.197, "beta": 94.63}, "sites": [["Ag", "2a", 0, 0, 0], ["Ag", "4f", 0.25, 0.25, 0.5], ["Np", "2b", 0, 0.5, 0], ["Se", "4h", 0, 0.2532, 0.5], ["Se", "4i", 0.2471, 0, 0.9233]], "relaxed_in": "r²SCAN", "starting_structure": "a calculated one from the Alexandria database"}, "ground_state": {"method": "r²SCAN", "program": "dft", "energy_above_hull_meV_per_atom": 41, "magnetic_order": "ferromagnetic", "kind_of_order_is_decided_in_this_method": false}, "notes_on_the_results": {"notes": ["In 10²¹ V/m², Vzz comes out as +8.67 (asymmetry 0.33) at Np. That isn't given as a value, since the f shell may be partly filled, and this calculation can't be relied on for which of its orbitals are filled.", "By Löwdin's projections, Ag1's d orbitals hold 9.90 electrons, and dxy + dx²−y² − (dxz + dyz)/2 − dz² is 0.00, with z along the axis of Vzz; Ag2's d orbitals hold 9.81 electrons, and dxy + dx²−y² − (dxz + dyz)/2 − dz² is +0.06, with z along the axis of Vzz. These counts move charge from anions to cations, so they compare only between sites with like neighbours, and to about 0.03 electron. A positive imbalance makes Vzz more positive, but uneven p orbitals, which aren't counted, often outweigh it.", "At Se1 and Se2, a coarser mesh of k-points may change the gradient by up to a quarter, or by 0.04 × 10²¹ V/m² where it is small.", "The gradients are those of the magnetic state, whose order, uneven filling of the orbitals or slight distortion can give a site a gradient or an asymmetry that the structure's symmetry forbids. Where it makes a site's atoms differ, the largest is given. Vzz runs from −6.41 to −6.21 at Ag2.", "The remaining notes are on the crystal's structure and ground state.", "The magnetic order is undecided, since the lowest states are too close to rank with confidence."]}, "run_times": {"this_property": ["r²SCAN single point with electric field gradients, with its SCF unconverged, 2 runs (16 atoms, spin-polarised): 16 min (280 k-points) and 42 min (512 k-points) on 16 vCPUs (Intel Xeon).", "r²SCAN single point with electric field gradients (16 atoms, 512 k-points, spin-polarised): 54 min on 16 vCPUs (Intel Xeon).", "r²SCAN single point with electric field gradients (16 atoms, 280 k-points, spin-polarised): 21 min on 32 vCPUs (Intel Xeon).", "r²SCAN single point, with its SCF unconverged (16 atoms, 280 k-points, spin-polarised): 16 min on 16 vCPUs (Intel Xeon).", "r²SCAN single point (16 atoms, 280 k-points, spin-polarised): 27 min on 32 vCPUs (Intel Xeon).", "Together these used 60 vCPU-hours."]}}